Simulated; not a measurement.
{"formula": "Tl2PbZrS4", "space_group": "C2/c", "property": "infrared spectrum", "method": {"name": "r²SCAN+rVV10, from the harmonic vibrations at Γ and the Born charges, with the response to a field in r²SCAN", "program": "dft", "known_error": "In our tests of r²SCAN on 200 measured infrared and Raman lines of 41 crystals, half of the frequencies were within 1.6% and nine in ten within 7%, soft ones worst, but no intensity was compared with a measurement."}, "notes": ["By symmetry, the optical modes are 11Ag + 13Bg, seen in Raman spectra alone; and 10Au + 11Bu, seen in infrared spectra alone.", "Only a few kinds of bond are examined in naming a mode's motion, so it may also stretch others.", "The lines are at their harmonic, transverse frequencies. Stability away from Γ wasn't calculated. Intensities are areas, averaged over directions and for a mole of the formula as it's written. A relative one has the largest as 100, and is null where symmetry forbids the line. Brackets give the direction of the field that is absorbed. Only the main shares of the kinetic energy are given.", "The values leave out spin–orbit coupling.", "The remaining notes are on the crystal's structure and ground state.", "Without spin–orbit coupling, the gap in r²SCAN+rVV10 of a compound of Pb, Bi or Po can be far wider than the real one, as it is in PbTe and Bi₂Te₃.", "With spin–orbit coupling a gap in r²SCAN+rVV10 is usually too narrow, so it needn't be nearer the real one than the gap without."], "caution": "Some of these results are doubtful; see the notes after them.", "structure": {"cell": {"a": 15.431, "b": 8.226, "c": 6.776, "beta": 109.09}, "sites": [["Tl", "8f", 0.2492, 0.1257, 0.2324], ["Pb", "4e", 0, 0.8767, 0.25], ["Zr", "4e", 0, 0.3778, 0.25], ["S", "8f", 0.0971, 0.396, 0.0024], ["S", "8f", 0.107, 0.1606, 0.4651]], "relaxed_in": "r²SCAN+rVV10", "starting_structure": "a measured one from the Crystallography Open Database"}, "values": {"infrared_active_lines": 21, "strongest_line_cm-1": 249, "its_intensity_km_per_mol": 831, "total_intensity_km_per_mol": 5604, "highest_polar_longitudinal_frequency_cm-1": 317, "lines": [{"frequency_cm-1": 36, "symmetry": "Bg", "relative_intensity": null, "raman_active": true, "kinetic_energy": "Tl 76%, Pb 20%"}, {"frequency_cm-1": 37, "symmetry": "Ag", "relative_intensity": null, "raman_active": true, "kinetic_energy": "Tl 92%"}, {"frequency_cm-1": 39, "symmetry": "Au (∥ b)", "relative_intensity": 0, "raman_active": false, "kinetic_energy": "Tl 92%"}, {"frequency_cm-1": 39, "symmetry": "Ag", "relative_intensity": null, "raman_active": true, "kinetic_energy": "Tl 97%"}, {"frequency_cm-1": 44, "symmetry": "Au (∥ b)", "relative_intensity": 0, "raman_active": false, "kinetic_energy": "Tl 83%"}, {"frequency_cm-1": 44, "symmetry": "Bg", "relative_intensity": null, "raman_active": true, "kinetic_energy": "Tl 72%, Pb 26%"}, {"frequency_cm-1": 45, "symmetry": "Bu (⊥ b)", "relative_intensity": 0, "raman_active": false, "kinetic_energy": "Tl 49%, Pb 41%"}, {"frequency_cm-1": 46, "symmetry": "Au (∥ b)", "relative_intensity": 0, "raman_active": false, "kinetic_energy": "Tl 70%, Pb 19%"}, {"frequency_cm-1": 46, "symmetry": "Ag", "relative_intensity": null, "raman_active": true, "kinetic_energy": "Tl 99%"}, {"frequency_cm-1": 46, "symmetry": "Bu (⊥ b)", "relative_intensity": 1, "raman_active": false, "kinetic_energy": "Tl 81%"}, {"frequency_cm-1": 49, "symmetry": "Bg", "relative_intensity": null, "raman_active": true, "kinetic_energy": "Tl 88%"}, {"frequency_cm-1": 56, "symmetry": "Bg", "relative_intensity": null, "raman_active": true, "kinetic_energy": "Pb 53%, Tl 43%"}, {"frequency_cm-1": 58, "symmetry": "Ag", "relative_intensity": null, "raman_active": true, "kinetic_energy": "Pb 84%"}, {"frequency_cm-1": 62, "symmetry": "Bu (⊥ b)", "relative_intensity": 0, "raman_active": false, "kinetic_energy": "Pb 60%, Tl 18%, Zr 18%"}, {"frequency_cm-1": 68, "symmetry": "Bg", "relative_intensity": null, "raman_active": true, "kinetic_energy": "Pb 77%, Zr 17%"}, {"frequency_cm-1": 75, "symmetry": "Bu (⊥ b)", "relative_intensity": 60, "raman_active": false, "kinetic_energy": "Tl 41%, S 37%, Zr 20%"}, {"frequency_cm-1": 82, "symmetry": "Bu (⊥ b)", "relative_intensity": 22, "raman_active": false, "kinetic_energy": "Pb 33%, Zr 31%, S 25%"}, {"frequency_cm-1": 94, "symmetry": "Au (∥ b)", "relative_intensity": 72, "raman_active": false, "kinetic_energy": "S 40%, Pb 37%, Zr 19%"}, {"frequency_cm-1": 94, "symmetry": "Bg", "relative_intensity": null, "raman_active": true, "kinetic_energy": "Zr 59%, S 23%"}, {"frequency_cm-1": 128, "symmetry": "Bg", "relative_intensity": null, "raman_active": true, "kinetic_energy": "S 63%, Zr 30%"}, {"frequency_cm-1": 130, "symmetry": "Ag", "relative_intensity": null, "raman_active": true, "kinetic_energy": "Zr 48%, S 43%"}, {"frequency_cm-1": 154, "symmetry": "Ag", "relative_intensity": null, "raman_active": true, "kinetic_energy": "S 71%, Zr 28%"}, {"frequency_cm-1": 155, "symmetry": "Bu (⊥ b)", "relative_intensity": 95, "raman_active": false, "kinetic_energy": "S 80%, Zr 19%"}, {"frequency_cm-1": 164, "symmetry": "Bg", "relative_intensity": null, "raman_active": true, "kinetic_energy": "S 80%, Zr 16%"}, {"frequency_cm-1": 169, "symmetry": "Bu (⊥ b)", "relative_intensity": 32, "raman_active": false, "kinetic_energy": "S 93%"}, {"frequency_cm-1": 176, "symmetry": "Au (∥ b)", "relative_intensity": 91, "raman_active": false, "kinetic_energy": "S 69%, Zr 31%"}, {"frequency_cm-1": 176, "symmetry": "Bg", "relative_intensity": null, "raman_active": true, "kinetic_energy": "S 87%"}, {"frequency_cm-1": 180, "symmetry": "Ag", "relative_intensity": null, "raman_active": true, "kinetic_energy": "S 99%"}, {"frequency_cm-1": 185, "symmetry": "Au (∥ b)", "relative_intensity": 10, "raman_active": false, "kinetic_energy": "S 96%"}, {"frequency_cm-1": 185, "symmetry": "Bg", "relative_intensity": null, "raman_active": true, "kinetic_energy": "S 63%, Zr 33%"}, {"frequency_cm-1": 185, "symmetry": "Bu (⊥ b)", "relative_intensity": 45, "raman_active": false, "kinetic_energy": "S 85%"}, {"frequency_cm-1": 222, "symmetry": "Bu (⊥ b)", "relative_intensity": 50, "raman_active": false, "kinetic_energy": "S 83%, Zr 16%", "motion": "stretches Zr–S"}, {"frequency_cm-1": 222, "symmetry": "Au (∥ b)", "relative_intensity": 1, "raman_active": false, "kinetic_energy": "S 99%"}, {"frequency_cm-1": 223, "symmetry": "Ag", "relative_intensity": null, "raman_active": true, "kinetic_energy": "S 98%"}, {"frequency_cm-1": 225, "symmetry": "Bg", "relative_intensity": null, "raman_active": true, "kinetic_energy": "S 92%", "motion": "stretches Zr–S"}, {"frequency_cm-1": 226, "symmetry": "Au (∥ b)", "relative_intensity": 28, "raman_active": false, "kinetic_energy": "S 85%", "motion": "stretches Zr–S"}, {"frequency_cm-1": 232, "symmetry": "Bu (⊥ b)", "relative_intensity": 20, "raman_active": false, "kinetic_energy": "S 95%", "motion": "stretches Zr–S"}, {"frequency_cm-1": 233, "symmetry": "Bg", "relative_intensity": null, "raman_active": true, "kinetic_energy": "S 91%", "motion": "stretches Zr–S"}, {"frequency_cm-1": 241, "symmetry": "Ag", "relative_intensity": null, "raman_active": true, "kinetic_energy": "S 99%", "motion": "stretches Zr–S"}, {"frequency_cm-1": 244, "symmetry": "Au (∥ b)", "relative_intensity": 46, "raman_active": false, "kinetic_energy": "S 88%", "motion": "stretches Zr–S"}, {"frequency_cm-1": 249, "symmetry": "Bu (⊥ b)", "relative_intensity": 100, "raman_active": false, "kinetic_energy": "S 59%, Zr 39%", "motion": "stretches Zr–S"}, {"frequency_cm-1": 262, "symmetry": "Ag", "relative_intensity": null, "raman_active": true, "kinetic_energy": "S 87%", "motion": "stretches Zr–S"}, {"frequency_cm-1": 263, "symmetry": "Bg", "relative_intensity": null, "raman_active": true, "kinetic_energy": "S 89%", "motion": "stretches Zr–S"}, {"frequency_cm-1": 308, "symmetry": "Ag", "relative_intensity": null, "raman_active": true, "kinetic_energy": "S 97%", "motion": "stretches Zr–S"}, {"frequency_cm-1": 317, "symmetry": "Au (∥ b)", "relative_intensity": 0, "raman_active": false, "kinetic_energy": "S 100%", "motion": "stretches Zr–S"}]}, "ground_state": {"method": "r²SCAN+rVV10", "program": "dft", "energy_above_hull_meV_per_atom": 0, "magnetic_order": "none"}, "notes_on_the_results": {"notes": ["The second strongest line, at 155 cm⁻¹, is 95% as strong as the strongest, so a small error could make them change places.", "The Born charges, as means over directions and each element's atoms, are 2.28 for Tl, 3.83 for Pb, 5.16 for Zr and −3.39 for S. A line's dipole needn't follow from the mean Born charges, since their principal values run from 1.53 to 3.37 for Tl, from 2.27 to 5.06 for Pb, from 3.77 to 6.13 for Zr and from −4.31 to −2.63 for S."]}, "run_times": {"this_property": ["r²SCAN+rVV10 finite-difference Γ-point phonons with their ground state (16 atoms, 48 k-points): 74 s on 16 vCPUs (AMD EPYC).", "r²SCAN DFPT permittivity and Born charges with their ground state (16 atoms, 48 k-points, further k-points of its own for the field's response): 53 s on 16 vCPUs (AMD EPYC).", "Together these used 34 vCPU-minutes."]}}